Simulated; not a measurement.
{"formula": "Rb4ScU3S8", "space_group": "R-3m", "property": "band gap", "method": {"name": "HSE06, without phonons or spin–orbit coupling", "program": "dft", "known_error": "We have no test on such magnets, and in our tests on four magnetic dioxides of actinides HSE06 missed the measured gap by 0.3 eV on average."}, "notes": ["HSE06 with spin–orbit coupling isn't set up here for magnets.", "Spin–orbit coupling, which is left out, splits a partly filled f shell, and may change this gap markedly.", "The remaining notes are on the crystal's structure and ground state.", "A partly filled 5f shell has several states in r²SCAN, and a calculation can end in one that is up to 0.1 eV per atom above the lowest, with another gap and another ranking of the magnetic orders.", "The ground state's moments on uranium are the spins alone, without the orbital moments that spin–orbit coupling brings. The real moments on uranium, and their order, may be quite different, or they may vanish.", "r²SCAN puts the filled 5f levels of uranium too high and the empty ones too low, which can close a gap.", "r²SCAN+rVV10 can give a metal moments that are too large, or that the real one lacks, and can choose the wrong order."], "caution": "The crystal's structure or ground state is in some doubt; see the notes after the results.", "structure": {"cell": {"a": 8.1, "c": 22.871}, "sites": [["Rb", "3a", 0, 0, 0], ["Rb", "9e", 0.5, 0, 0], ["Sc", "3b", 0, 0, 0.5], ["U", "9d", 0.5, 0, 0.5], ["S", "6c", 0, 0, 0.2336], ["S", "18h", 0.1596, 0.8404, 0.5642]], "relaxed_in": "r²SCAN+rVV10", "starting_structure": "a calculated one from the Alexandria database"}, "values": {"band_gap_eV": 0.16, "gap_type": null, "least_direct_gap_eV": null, "band_gap_with_spin_orbit_eV": null}, "ground_state": {"method": "r²SCAN+rVV10", "program": "dft", "energy_above_hull_meV_per_atom": 11, "band_gap_eV": 0.0, "band_gap_with_spin_orbit_eV": 0.0, "magnetic_order": "antiferromagnetic", "kind_of_order_is_decided_in_this_method": false}, "notes_on_the_results": {"notes": ["Whether the gap is direct is left open, since the calculated cell, of 32 atoms, is nearly 8 copies of a smaller one, whose bands it folds together.", "The remaining notes are on the crystal's structure and ground state.", "The magnetic order is undecided, since the lowest states are too close to rank with confidence.", "The ground state's bands, in r²SCAN+rVV10, touch or overlap only slightly, and that functional can close a real gap."]}, "run_times": {"this_property": ["HSE06 single point with band energies, 5 runs (32 atoms, 25 k-points, spin-polarised): from 16 min (bands at 6 k-points) to 28 min (bands at 4 k-points) on 32 vCPUs, summing to 1.7 h.", "PBEsol+U single point, 2 runs (32 atoms, 4 k-points, spin-polarised): 23 s to 4.8 min each on 4 vCPUs (Intel Xeon).", "PBEsol+U search for the lowest filling of the orbitals (32 atoms, 4 k-points, spin-polarised, light settings): 55 s on 4 vCPUs (Intel Xeon).", "Together these used 55 vCPU-hours."]}}